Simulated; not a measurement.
{"formula": "CsBaNbSe4", "space_group": "P2_1/m", "property": "Bader charges", "method": {"name": "r²SCAN+rVV10, with Bader's analysis of the density", "program": "our DFT code", "known_error": "In our tests on over 100 crystals, our DFT code's and VASP's mean charges of an element differed by 0.01 e in the median, and by about 0.3 e at most, in perchlorates, where our DFT code's match a calculation with all the electrons."}, "notes": ["Sites are numbered by element in the order of the structure's list, and are given only where an element's atoms differ by 0.05 e or more.", "A Bader charge is not an oxidation state: in a salt it's usually smaller, and in an alloy it also counts how the atoms share the space.", "Our own script averages the atoms' charges, and gives any maximum of the density on a bond between two like atoms of a non-metal or metalloid to those atoms.", "The remaining notes are on the crystal's structure and ground state.", "The gap in r²SCAN+rVV10 is typically 20 to 30% too narrow, by our tests."], "structure": {"cell": {"a": 7.038, "b": 7.274, "c": 10.139, "beta": 110.01}, "sites": [["Cs", "2e", 0.179, 0.25, 0.4148], ["Ba", "2e", 0.2822, 0.25, 0.968], ["Nb", "2e", 0.6794, 0.25, 0.7971], ["Se", "2e", 0.8618, 0.25, 0.0463], ["Se", "2e", 0.9034, 0.25, 0.6657], ["Se", "4f", 0.4596, 0.5109, 0.7454]], "relaxed_in": "r²SCAN+rVV10", "starting_structure": "a calculated one from the Alexandria database"}, "values": {"mean_charges_e": {"Cs": 0.82, "Ba": 1.47, "Nb": 1.67, "Se": -0.99}, "charges_of_unlike_sites_e": {"Se1": -1.04, "Se2": -0.98, "Se3": -0.97}, "mean_basin_volumes_Å3": {"Cs": 39.5, "Ba": 28.0, "Nb": 15.5, "Se": 40.2}}, "ground_state": {"method": "r²SCAN+rVV10", "program": "our DFT code", "energy_above_hull_meV_per_atom": 0, "magnetic_order": "none"}, "run_times": {"this_property": ["Our DFT code, r²SCAN+rVV10 single point with Bader charges (14 atoms, 90 k-points): 24 s on 16 vCPUs (Intel Xeon)."]}}